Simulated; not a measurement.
{"formula": "Mo3Si", "space_group": "Pm-3n", "property": "core-level shift in X-ray photoemission", "of": {"line": "Si 2p", "reference": "silicon, in space group 227"}, "method": {"name": "r²SCAN without spin–orbit coupling, with a core electron lifted to the Fermi level on one atom in a supercell of 32 atoms, and the valence electrons relaxed (ΔSCF). Our own script subtracts the reference crystal's result", "program": "VASP 6.6.1, with our DFT code and pydefect 0.10.1 for a charged supercell's images", "known_error": "In our tests on 43 lines of metals it missed the measured shifts by 0.3 eV on average, and Pd's and Pt's in intermetallics were about 0.6 too high."}, "notes": ["The reference is counted from its valence band's top, so the shift is higher than it would be from its Fermi level, by up to its gap. The reference's hole is corrected for its periodic images, and that is subtracted with it.", "A positive shift is a higher binding energy than the reference's. The initial-state part is from the level's depth in the ground state, and the screening part is positive where the hole is screened less well than in the reference. Satellites, vibrations and surfaces are left out.", "The level's depth is from the crystal's own cell, and the screening part from two runs of the supercell with the same settings, with the hole and without. There the hole's atom is a species of its own, and the others may have softer PAW files.", "The reference was calculated at its measured structure."], "values": {"binding_energy_from_the_fermi_level_eV": 99.54, "binding_energy_shift_eV": 0.75, "initial_state_part_eV": 0.88, "screening_part_eV": -0.13, "counted_from": "the Fermi level", "reference_counted_from": "the valence band's top"}, "structure": {"cell": {"a": 4.885}, "sites": [["Mo", "6c", 0.25, 0, 0.5], ["Si", "2a", 0, 0, 0]], "relaxed_in": "r²SCAN", "starting_structure": "a measured one from the Crystallography Open Database"}, "ground_state": {"method": "r²SCAN", "program": "our DFT code", "energy_above_hull_meV_per_atom": 0, "magnetic_order": "none"}, "run_times": {"this_property": ["Our DFT code, r²SCAN DFPT permittivity and Born charges with their ground state (2 atoms, 9×9×9 k-mesh, 9×9×9 k-mesh for the density and further k-points of its own for the field's response): 3 s on 4 vCPUs (AMD EPYC).", "pydefect, image-charge correction: 2 s on 4 vCPUs (AMD EPYC).", "Its runs, timed or not, include those on its reference."]}}